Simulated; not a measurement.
{"material": "amorphous SiO₂/largely crystalline HfO₂ with an oxide layer of 75% Ti and 25% Te", "family": "dipole layers between amorphous silica and largely crystalline hafnia", "design": {"dopant": "Ti", "codopant": "Te", "share": 25}, "added_cations_1e14_per_cm2": {"Te": 1.81, "Ti": 5.44}, "method": "Learned potentials made this structure. NEP89 quenched the two films, and PET-MAD relaxed them, and then, with every mass set to 25 u, melted the middle of the stack at 5000 K, held it at 3200 K for 4.5 ps, cooled it to 1400 K in 9 ps and then to 100 K, and relaxed it. r²SCAN at 500 eV (PAW, Γ point, dipole correction) then relaxed it for up to 12 steps, towards 0.12 eV/Å. Atoms tagged 0 stayed where the potentials put them, and those tagged 2 moved as one body. The undoped stacks' and crystalline oxides' values were calculated beforehand in the DFT code, with the same PAW files. A threshold shift is the vacuum step of a blank, which is the same stack with a layer of HfO₂, less this stack's.", "check_against_measurements": "This method missed its check: for six elements, differences between mean shifts were 0.32 V off, where 0.25 was allowed and predicting no change gives 0.44. That supports a large change's direction, and not its size. The other quantities are unchecked. No measured shift was compared for Te. Measured with Ti alone, in other stacks: about +0.25 V for 1 nm of its oxide (Maeng et al., Applied Physics Letters 96, 082905, 2010).", "limits": "There is no silicon channel, gate metal or fixed charge, and the layer was put at the interface by hand. The potentials have no explicit long-range electrostatics. PET-MAD's energies favour large dipoles more than r²SCAN's do, so it probably exaggerates differences between layers. The slab's free faces can set its gap. The melt's height is fixed by an assumed volume for each oxide, which the added thickness mostly repeats.", "note": "This is one small glass. Its step scatters from glass to glass by 0.6 to 1.2 V, depending on the layer, so only the mean of many is a prediction. A state's shares are as the DFT code divides it among the atoms, and another division would give other shares.", "zero_of_the_shifts": "The blank only adds HfO₂ to HfO₂, which should shift nothing, yet its vacuum step lies 0.26 ± 0.05 V from that of the stack with no layer, for an unknown cause. So the zero of these shifts is unsure by about that much, and those from the blank were mostly more negative than the measured ones.", "threshold_shift_of_all_cells_V": {"mean": -0.373, "standard_error": 0.063, "cells": 126, "mean_from_the_stack_with_no_layer": -0.104}, "r2SCAN": {"vacuum_step_hafnia_less_silica_eV": -0.66, "slab_gap_eV": 2.568, "highest_filled_state_shares": {"O": 0.72, "Si": 0.02, "Hf": 0.02, "Ti": 0.02, "Te": 0.21}, "lowest_empty_state_shares": {"O": 0.43, "Si": 0.03, "Hf": 0.0, "Ti": 0.03, "Te": 0.51}, "threshold_shift_V": -0.762, "largest_force_left_eV_per_angstrom": 0.074, "dopants": {"Te": {"effective_coordination_number": 3.35, "oxygen_bond_angstrom": 1.923, "share_of_its_oxygens_on_Si": 0.57, "share_of_its_oxygens_on_Hf": 0.29}, "Ti": {"effective_coordination_number": 4.18, "oxygen_bond_angstrom": 1.857, "share_of_its_oxygens_on_Si": 0.43, "share_of_its_oxygens_on_Hf": 0.52}}, "Si_O_Si_bridges": 40, "oxygens_on_one_Si": 16, "O_O_bonds": 0}, "structure_from_the_learned_potentials": {"cell_angstrom": [10.5, 10.5, 29.0], "elements": "O O Si O O O O O O Si Si O Si Si Si O O O Si O O O Si O O O Si Si O O Si O O O Si O Si O O Si O O O O O Si O Si O Si Si O O Si Si Si O O O O O Si O O O O Si Si O O O O Hf Hf O Hf O O Hf O Hf O O Hf Hf O Hf O Hf O O O O O O Hf O O O O O Hf O Hf O O Hf Hf O O Hf O O O O O O O O O Hf O O O O Hf O O Hf Hf Hf O O Hf O Hf Hf O O O O O Hf O O O O O O O O O O O O Ti Ti Te Ti O O O Ti O Ti Te Ti O", "tags": "100001000111110101000100000111101001000111011101100111001001000100101010111212121111222121222211111122111121212122212122121122121111222222221122111111111111111111111111", "positions_angstrom": [[5.48, 4.201, 10.089], [2.27, 1.735, 8.263], [4.449, 5.534, 6.066], [8.019, 7.15, 5.073], [8.524, 3.012, 6.298], [10.217, 5.398, 10.276], [5.318, 6.712, 5.325], [0.569, 9.319, 8.513], [6.514, 10.289, 7.563], [2.872, 0.766, 9.429], [2.462, 7.868, 11.693], [5.799, 8.937, 9.652], [0.945, 1.905, 11.507], [1.211, 8.794, 14.394], [6.81, 8.898, 8.381], [8.225, 0.024, 12.149], [5.598, 1.404, 5.7], [8.339, 9.019, 9.014], [6.651, 0.181, 5.965], [6.735, 7.722, 7.271], [9.37, 0.597, 7.717], [2.842, 6.58, 12.511], [8.494, 4.187, 7.41], [1.124, 5.967, 8.189], [9.398, 8.479, 6.764], [2.342, 7.92, 7.042], [1.857, 1.486, 6.676], [9.544, 3.938, 10.042], [4.306, 0.752, 10.197], [1.34, 7.35, 15.032], [6.608, 3.661, 11.166], [7.057, 4.287, 8.111], [3.865, 4.262, 13.048], [2.818, 5.676, 5.972], [5.484, 4.293, 8.455], [1.388, 6.324, 18.316], [4.62, 2.615, 6.198], [8.17, 0.663, 5.528], [8.886, 5.684, 6.994], [8.932, 4.827, 16.583], [1.56, 8.818, 12.746], [5.726, 10.197, 12.039], [1.88, 10.378, 6.444], [3.687, 8.801, 11.209], [10.267, 2.669, 10.719], [1.184, 5.949, 9.815], [4.791, 5.529, 7.661], [5.224, 4.742, 13.725], [6.847, 1.531, 13.766], [1.972, 9.331, 7.677], [1.638, 6.504, 6.722], [8.072, 4.112, 10.669], [6.513, 7.264, 16.461], [4.873, 9.783, 10.712], [9.27, 1.555, 6.394], [6.573, 7.714, 5.651], [1.483, 7.455, 10.432], [0.367, 1.914, 6.117], [4.869, 4.063, 5.466], [6.64, 2.033, 11.221], [4.868, 2.918, 7.8], [9.285, 6.987, 6.112], [3.149, 9.836, 8.669], [4.639, 9.312, 15.983], [9.59, 3.572, 8.438], [6.321, 9.27, 5.179], [6.824, 0.859, 12.318], [9.541, 9.507, 8.02], [1.712, 0.813, 10.565], [3.066, 2.214, 5.878], [2.221, 4.93, 10.5], [0.346, 6.641, 5.72], [6.586, 6.834, 18.455], [4.949, 4.273, 19.811], [6.662, 0.354, 20.276], [3.133, 0.689, 22.39], [2.986, 8.392, 20.245], [8.382, 9.781, 21.911], [4.927, 9.434, 19.863], [6.631, 7.376, 23.924], [6.688, 1.561, 18.609], [3.339, 1.57, 16.632], [10.494, 3.203, 19.623], [3.812, 3.834, 16.717], [10.132, 5.936, 22.401], [3.128, 4.562, 23.875], [8.386, 3.272, 23.497], [3.203, 5.798, 20.188], [4.884, 8.524, 23.495], [1.376, 0.884, 18.4], [1.384, 7.053, 22.108], [4.881, 1.807, 22.104], [4.883, 7.055, 22.106], [3.13, 9.813, 23.858], [2.045, 9.916, 15.157], [8.506, 9.338, 19.819], [10.086, 5.565, 20.244], [10.459, 8.371, 19.576], [6.672, 8.35, 19.934], [8.562, 2.448, 18.427], [10.131, 7.375, 23.924], [3.133, 5.936, 22.401], [4.764, 7.816, 18.52], [1.346, 9.832, 19.765], [8.0, 10.309, 18.114], [2.435, 9.027, 17.915], [6.632, 5.939, 22.398], [3.216, 1.756, 18.812], [10.136, 2.122, 23.917], [9.697, 6.247, 16.276], [8.383, 8.526, 23.496], [6.542, 5.664, 20.154], [8.388, 4.531, 21.918], [1.387, 1.806, 22.099], [1.378, 9.778, 21.911], [3.182, 3.234, 20.202], [6.635, 9.818, 23.867], [3.132, 0.402, 20.321], [4.888, 9.779, 21.912], [10.137, 4.565, 23.875], [1.441, 4.629, 19.724], [3.132, 2.119, 23.924], [2.111, 3.452, 17.973], [8.004, 4.134, 15.464], [4.878, 4.529, 21.918], [4.882, 3.272, 23.499], [8.105, 5.056, 17.995], [6.633, 4.565, 23.869], [8.831, 10.009, 16.313], [8.584, 4.077, 19.795], [0.005, 2.27, 17.735], [10.05, 0.259, 20.286], [8.381, 7.055, 22.107], [10.134, 0.687, 22.391], [6.632, 2.125, 23.92], [1.383, 8.522, 23.495], [6.632, 0.69, 22.392], [3.135, 7.373, 23.927], [10.132, 9.816, 23.866], [8.384, 1.806, 22.104], [10.302, 8.803, 16.88], [9.777, 1.176, 16.223], [1.385, 3.271, 23.497], [1.383, 4.527, 21.916], [8.465, 7.62, 18.451], [5.254, 3.713, 15.109], [10.09, 9.303, 14.143], [2.571, 4.962, 15.745], [6.707, 3.123, 20.001], [6.758, 1.673, 16.521], [4.817, 0.292, 18.409], [6.385, 4.23, 12.678], [5.416, 6.217, 14.217], [4.947, 2.819, 18.286], [0.834, 5.035, 13.641], [3.045, 7.272, 18.856], [10.233, 7.39, 17.951], [9.932, 9.757, 12.255], [3.197, 10.176, 16.572], [0.205, 0.919, 12.622], [7.42, 9.39, 15.071], [10.346, 3.972, 16.613], [2.287, 4.738, 12.382], [4.649, 5.257, 17.967], [6.873, 2.702, 15.16], [5.896, 8.184, 14.947], [0.942, 5.565, 15.303], [1.871, 2.897, 12.28]]}, "structure_after_r2SCAN": {"cell_angstrom": [10.5, 10.5, 29.0], "elements": "O O Si O O O O O O Si Si O Si Si Si O O O Si O O O Si O O O Si Si O O Si O O O Si O Si O O Si O O O O O Si O Si O Si Si O O Si Si Si O O O O O Si O O O O Si Si O O O O Hf Hf O Hf O O Hf O Hf O O Hf Hf O Hf O Hf O O O O O O Hf O O O O O Hf O Hf O O Hf Hf O O Hf O O O O O O O O O Hf O O O O Hf O O Hf Hf Hf O O Hf O Hf Hf O O O O O Hf O O O O O O O O O O O O Ti Ti Te Ti O O O Ti O Ti Te Ti O", "tags": "100001000111110101000100000111101001000111011101100111001001000100101010111212121111222121222211111122111121212122212122121122121111222222221122111111111111111111111111", "positions_angstrom": [[5.524, 4.195, 10.085], [2.27, 1.735, 8.263], [4.449, 5.534, 6.066], [8.019, 7.15, 5.073], [8.524, 3.012, 6.298], [10.373, 5.334, 10.32], [5.318, 6.712, 5.325], [0.569, 9.319, 8.513], [6.514, 10.289, 7.563], [2.884, 0.758, 9.424], [2.629, 7.774, 11.662], [5.797, 8.928, 9.633], [0.96, 1.844, 11.488], [1.353, 8.666, 14.358], [6.81, 8.898, 8.381], [8.388, -0.136, 11.773], [5.598, 1.404, 5.7], [8.339, 9.012, 9.0], [6.651, 0.181, 5.965], [6.735, 7.722, 7.271], [9.37, 0.597, 7.717], [3.104, 6.459, 12.388], [8.494, 4.187, 7.41], [1.124, 5.967, 8.189], [9.398, 8.479, 6.764], [2.342, 7.92, 7.042], [1.857, 1.486, 6.676], [9.62, 3.925, 10.04], [4.319, 0.762, 10.19], [1.582, 7.225, 14.981], [6.717, 3.647, 11.086], [7.057, 4.287, 8.111], [4.064, 4.038, 12.895], [2.818, 5.676, 5.972], [5.484, 4.293, 8.455], [1.712, 6.137, 18.03], [4.62, 2.615, 6.198], [8.17, 0.663, 5.528], [8.886, 5.684, 6.994], [9.222, 4.677, 16.367], [1.678, 8.65, 12.711], [5.862, 10.245, 11.967], [1.88, 10.378, 6.444], [3.785, 8.814, 11.242], [10.27, 2.616, 10.718], [1.315, 5.885, 9.797], [4.791, 5.529, 7.661], [5.361, 4.563, 13.667], [7.342, 1.469, 13.526], [1.972, 9.331, 7.677], [1.638, 6.504, 6.722], [8.147, 4.197, 10.61], [6.938, 7.132, 16.233], [4.929, 9.811, 10.708], [9.27, 1.555, 6.394], [6.573, 7.714, 5.651], [1.652, 7.384, 10.395], [0.367, 1.914, 6.117], [4.869, 4.063, 5.466], [6.822, 2.017, 11.051], [4.868, 2.918, 7.8], [9.285, 6.987, 6.112], [3.149, 9.836, 8.669], [4.852, 8.919, 15.532], [9.59, 3.572, 8.438], [6.321, 9.27, 5.179], [7.079, 0.806, 12.1], [9.541, 9.507, 8.02], [1.701, 0.75, 10.528], [3.066, 2.214, 5.878], [2.392, 4.845, 10.372], [0.346, 6.641, 5.72], [6.937, 6.636, 18.223], [5.296, 4.036, 19.562], [6.964, 0.136, 20.022], [3.47, 0.442, 22.134], [3.315, 8.169, 19.986], [8.72, 9.534, 21.655], [5.262, 9.211, 19.6], [6.968, 7.129, 23.668], [7.036, 1.344, 18.369], [3.668, 1.31, 16.387], [10.827, 2.994, 19.379], [4.093, 3.658, 16.509], [10.469, 5.69, 22.145], [3.466, 4.316, 23.618], [8.723, 3.025, 23.241], [3.52, 5.578, 19.93], [5.221, 8.277, 23.239], [1.691, 0.704, 18.182], [1.721, 6.806, 21.852], [5.218, 1.561, 21.848], [5.22, 6.808, 21.85], [3.468, 9.566, 23.602], [2.218, 9.819, 15.032], [8.858, 9.108, 19.571], [10.424, 5.342, 19.997], [10.819, 8.169, 19.301], [7.009, 8.136, 19.673], [8.899, 2.25, 18.19], [10.468, 7.128, 23.668], [3.47, 5.689, 22.145], [5.092, 7.596, 18.26], [1.682, 9.631, 19.516], [8.328, 10.109, 17.899], [2.764, 8.848, 17.66], [6.969, 5.692, 22.142], [3.561, 1.516, 18.548], [10.474, 1.876, 23.661], [9.946, 6.109, 16.052], [8.72, 8.28, 23.24], [6.878, 5.438, 19.905], [8.725, 4.284, 21.662], [1.724, 1.56, 21.843], [1.715, 9.532, 21.654], [3.527, 3.008, 19.922], [6.972, 9.572, 23.611], [3.492, 0.167, 20.052], [5.225, 9.533, 21.656], [10.474, 4.318, 23.619], [1.759, 4.421, 19.473], [3.47, 1.872, 23.668], [2.416, 3.229, 17.715], [8.294, 3.998, 15.238], [5.215, 4.282, 21.662], [5.219, 3.025, 23.243], [8.384, 4.85, 17.768], [6.97, 4.319, 23.613], [9.039, 9.963, 16.036], [8.91, 3.863, 19.558], [0.351, 2.095, 17.487], [10.382, 0.034, 20.033], [8.718, 6.809, 21.851], [10.472, 0.441, 22.135], [6.97, 1.879, 23.664], [1.72, 8.276, 23.239], [6.97, 0.443, 22.136], [3.472, 7.126, 23.671], [10.469, 9.57, 23.61], [8.721, 1.56, 21.848], [10.509, 8.729, 16.621], [10.085, 1.075, 15.964], [1.722, 3.025, 23.241], [1.72, 4.281, 21.66], [8.831, 7.39, 18.249], [5.512, 3.418, 14.93], [10.229, 9.176, 14.056], [2.842, 4.742, 15.491], [7.04, 2.893, 19.762], [7.186, 1.406, 16.263], [5.158, 0.027, 18.104], [6.561, 4.202, 12.607], [5.376, 5.966, 14.365], [5.291, 2.587, 18.02], [1.043, 4.984, 13.468], [3.377, 7.047, 18.608], [10.574, 7.273, 17.643], [10.09, 9.635, 12.152], [3.546, 9.939, 16.309], [0.25, 0.825, 12.586], [7.584, 9.353, 14.84], [10.649, 3.853, 16.407], [2.502, 4.63, 12.263], [4.953, 5.036, 17.73], [7.204, 2.542, 14.97], [6.265, 7.931, 14.686], [1.218, 5.411, 15.155], [1.945, 2.825, 12.191]]}, "run_times": ["melt and quench of 2 cells with the learned potential PET-MAD, 64 runs (168 atoms): 2,744 to 5,994 s each on 4 vCPUs (AMD EPYC, Intel Xeon).", "r²SCAN relaxation, 128 runs (168 atoms): 97 to 1,153 s each on 16 vCPUs (AMD EPYC, Intel Xeon).", "HSE06 single point, 4 runs (168 atoms): 422 to 689 s each on 16 vCPUs (AMD EPYC, Intel Xeon)."]}